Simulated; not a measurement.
{"formula": "Co3InSnS2", "space_group": "R-3m", "property": "point defect", "of": {"defect": "Cl on S's site"}, "method": {"name": "r²SCAN supercell at one k-point, searched from several starting structures in PBEsol, corrected for its size, and set against HSE06's band edges", "program": "VASP 6.6.1, with our DFT code for the band edges and the permittivity, and pydefect 0.10.1 for the correction", "known_error": "Twenty donors' levels were 0.15 eV from measured ones on average, but the seven deeper than 0.1 eV were 0.4 off and the worst 1.4; formation energies were 0.5 eV off for Schottky and Frenkel pairs, nearly all in halides, and a like calculation of neutral oxygen vacancies was 0.8 eV off."}, "notes": ["Charges from +1 to −1 were calculated, in a supercell of 56 atoms whose images lie 10.5 Å apart. There, at one mean-value k-point, away from Γ, VASP relaxed nine defect structures with PBEsol, and then, with r²SCAN, the best at each charge that the defect held. A relaxation stops, often at its first step in the second functional, once it is predicted to gain under 4 meV more in the first or 8 meV in the second, and that gain is counted. One that runs out of steps may have up to 50 meV left. The size correction (after Kumagai and Oba) uses a static permittivity of 51 to 52 by axis.", "Cl₂ is taken as no richer than at 1000 K and 1 bar, and all else is at 0 K.", "Only the nearest neighbours are listed, so longer bonds may be left out. HSE06 may make the gap of a non-magnetic compound of Co far too wide, as it does pyrite's by over 1 eV, so levels may lie nearer one edge or both than is given. The edges' error also passes into the formation energies of charged states, and of those with a shallow or localised carrier.", "The remaining notes are on the crystal's structure and ground state.", "r²SCAN puts the magnetic metals Cr, Fe and Co too low in energy beside many of their compounds, so this crystal's energy above the hull may be too high."], "caution": "Some of these results are doubtful; see the notes after them.", "values": {"host_band_gap_eV": 0.72, "stable_charges": [1, 0], "transition_levels": [{"charges": "+1/0", "above_valence_band_eV": 0.71, "below_conduction_band_eV": 0.01, "kind": "shallow donor"}], "formation_energy_with_fermi_level_at_valence_band_top_eV": {"+1": 0.9, "0": 1.61}, "formation_energy_with_fermi_level_in_mid_gap_eV": 1.26, "growth_for_these_energies": {"favours_the_defect": "most", "chemical_potentials_from_elements_at_0_K_eV": {"Cl": -1.72, "S": -1.02}, "in_equilibrium_with": ["the phases into which the crystal would decompose, in its place", "elemental Co", "solid CoS from our own calculations", "solid Co₂Sn₃S₃ from Alexandria", "solid In₄SnS₄ from the Materials Project", "solid InCl₃ (structure by analogy)"]}}, "structure": {"cell": {"a": 5.252, "c": 13.528}, "sites": [["Co", "9d", 0.5, 0, 0.5], ["In", "3a", 0, 0, 0], ["Sn", "3b", 0, 0, 0.5], ["S", "6c", 0, 0, 0.279]], "relaxed_in": "r²SCAN", "starting_structure": "a calculated one from the Materials Project"}, "ground_state": {"method": "r²SCAN", "program": "our DFT code", "energy_above_hull_meV_per_atom": 34, "magnetic_order": "none"}, "notes_on_the_results": {"notes": ["Aligned by the mean electrostatic potential, HSE06's valence-band top lies 0.36 eV below r²SCAN's, and its conduction-band bottom 0.12 eV above r²SCAN's, whose gap is 0.24 eV with the supercell's settings. These values leave out spin–orbit coupling, which hardly changes the ground state's gap. Unless it is said below, a deep level stays put while those edges move, so its depth changes by that edge's shift.", "The level (+1/0) is shallow: no deeper state of its electron was found by a search that began in PBEsol, and a hydrogen-like model with a calculated band mass of 2 free-electron masses binds it by roughly 0.01 eV.", "At a charge of +1, it has 3 Co at 2.20 Å, where S had 3 Co at 2.15 Å.", "These energies put the crystal 34 meV per atom above its competing phases of other formulas, so it is taken as level with them, which narrows the chemical potentials' range or fixes them.", "This method can miss carriers that trap themselves on low-spin Co in its oxides, so it may miss one on Co here, and a shallow level may in truth be deep. At a charge of −1 the extra electrons spread widely from each of the search's usual starting structures that settled in PBEsol, whose conduction band lies too low. A DX centre isn't ruled out.", "The remaining notes are on the crystal's structure and ground state.", "In r²SCAN, a gap as narrow as this crystal's is often half the real one, or less."]}, "run_times": {"this_property": ["Our DFT code, r²SCAN single point (7 atoms, 108 k-points): 7 s on 4 vCPUs (AMD EPYC).", "Our DFT code, HSE06 single point with band energies, 2 runs (7 atoms, 5×5×5 k-mesh): 35 s (bands at 3 k-points) and 49 s (bands at 5 k-points) on 16 vCPUs (AMD EPYC).", "Our DFT code, HSE06 single point (7 atoms, 5×5×5 k-mesh): 21 s on 16 vCPUs (AMD EPYC).", "Our DFT code, r²SCAN single point with band energies (7 atoms, 6×6×6 k-mesh, bands at 4 k-points): 7 s on 4 vCPUs (AMD EPYC).", "Our DFT code, r²SCAN DFPT Γ-point phonons, permittivity and Born charges with their ground state (7 atoms, 7×7×7 k-mesh, further k-points of its own for the field's response): 45 s on 16 vCPUs (AMD EPYC).", "pydefect, finite-size charge corrections, 8 runs: 2 s each on 4 vCPUs (Intel Xeon), summing to 16 s.", "Its runs, timed or not, include those on the perfect crystal, and any on an element, but not those behind its hull of competing phases."]}}